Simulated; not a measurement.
{"formula": "InSiSe3", "space_group": "C2/m", "property": "point defect", "of": {"defect": "O on Se's site", "site": ["Se", "4i", 0.4239, 0, 0.7574]}, "method": {"name": "HSE06 supercell at one k-point, with the atoms held where r²SCAN+rVV10 left them after a search in PBEsol, and corrected for its size", "program": "VASP 6.6.1, with our DFT code for the band gap and the permittivities, our DFT code for the step to the valence-band top, and pydefect 0.10.1 for the correction", "known_error": "This sort of defect wasn't checked systematically, but donors' levels deeper than 0.1 eV were 0.3 eV from measured ones on average, and anion vacancies' 0.5 eV. Any check of this hybrid's levels against measurement, here or in the notes, used r²SCAN's step from the supercell's highest filled level to the valence-band top. None was repeated with the hybrid's own step, which is used here. That step is calculated in our DFT code, and is taken to be the same in VASP."}, "notes": ["Charges from +2 to −2 were calculated, in a supercell of 50 atoms whose images lie 10.4 Å apart. There, at one mean-value k-point, away from Γ, VASP relaxed 18 defect structures with PBEsol, and then, with r²SCAN+rVV10, the best at each charge that the defect held. A relaxation stops, often at its first step in the second functional, once it is predicted to gain under 4 meV more in the first or 8 meV in the second, and that gain is counted. One that runs out of steps may have up to 50 meV left. The size correction (after Kumagai and Oba) uses a static permittivity of 8.6 to 19.3 by axis. Of three sites it is on the one that is lowest at a charge of 0, by 0.02 and 0.04 eV in PBEsol. Its other charges were started only there, and on another site its levels may differ.", "An electron that might trap itself beside it wasn't sought. Only the nearest neighbours are listed, so longer bonds may be left out."], "caution": "Some of these results are doubtful; see the notes after them.", "structure": {"cell": {"a": 13.063, "b": 3.724, "c": 10.424, "beta": 91.78}, "sites": [["In", "4i", 0.0912, 0, 0.4362], ["Si", "4i", 0.403, 0, 0.2054], ["Se", "4i", 0.1432, 0, 0.9197], ["Se", "4i", 0.3118, 0, 0.3888], ["Se", "4i", 0.4239, 0, 0.7574]], "relaxed_in": "r²SCAN+rVV10", "starting_structure": "a calculated one from the Alexandria database"}, "values": {"host_band_gap_eV": 1.25, "stable_charges": [2, 0], "further_charges_may_be_stable": true, "transition_levels": [{"charges": "+2/0", "above_valence_band_eV": null, "below_conduction_band_eV": null}]}, "ground_state": {"method": "r²SCAN+rVV10", "program": "our DFT code", "energy_above_hull_meV_per_atom": 112, "magnetic_order": "none"}, "notes_on_the_results": {"notes": ["VASP then ran HSE06 on two of the defect's structures and on the perfect cell, with the atoms held. Those are the states that were stable in r²SCAN or might become so, and the hybrid hasn't tested any other charge. The valence-band top is the perfect cell's highest level, moved by HSE06's own step from its k-point to the true top, and the gap of 1.3 eV is HSE06's by our DFT code. The step from the perfect cell's highest filled level to the valence-band top is 0.39 eV, by two HSE06 runs in our DFT code on r²SCAN+rVV10's structures: the perfect supercell at its one k-point, and the crystal's own cell on a k-mesh. Having only one k-point shifts that level, usually downwards through the exact exchange, and counting the step from it cancels that error.", "As the Fermi level rises through the gap, the defect's charge goes from +2 to 0. A charge between +2 and 0 may be stable too. No negative state was found to be stable in the gap.", "Counting from the valence-band top, the study from r²SCAN+rVV10's energies, in the same gap, has no level in the gap.", "At a charge of 0, it has 1 Si at 1.63 Å and 2 In at 2.34 Å, where Se had 1 Si at 2.28 Å and 2 In at 2.75 Å, and lies 0.8 Å off the site. At a charge of +2, it has 1 Si at 1.63 Å and 2 In at 2.32 Å, where Se had 1 Si at 2.28 Å and 2 In at 2.75 Å, and lies 0.7 Å off the site.", "That near the valence-band top, and at so high a charge, (+2/0) may not lie in the gap at all, given the error of the correction for the cell's size.", "With two or more holes, this defect may have a lower structure than the search found, since the atoms around it can then bond or move in more ways than were tried. So the values that this is likeliest to change aren't given, and the others are for the structures that were found.", "The remaining notes are on the crystal's structure and ground state.", "The crystal lies 112 meV per atom above another structure of this formula, one built by analogy with a form of InSiTe₃, in space group P-31m.", "At its size, the gap in r²SCAN+rVV10 is typically 20 to 40% too narrow, by our tests, and can be under half the real one."]}, "run_times": {"this_property": ["Our DFT code, r²SCAN single point, 2 runs (10 atoms): 14 s (40 k-points) and 23 s (160 k-points) on 4 vCPUs (AMD EPYC).", "Our DFT code, r²SCAN single point with band energies (10 atoms, 40 k-points, bands at 100 k-points): 13 s on 16 vCPUs (AMD EPYC).", "Our DFT code, r²SCAN single point with band energies, 2 runs (10 atoms, 40 k-points): 21 s (bands at 54 k-points) and 25 s (bands at 50 k-points) on 4 vCPUs (AMD EPYC).", "Our DFT code, HSE06 single point with band energies (10 atoms, 80 k-points, bands at 4 k-points): 3.2 min on 16 vCPUs (AMD EPYC).", "Our DFT code, r²SCAN single point with band energies (10 atoms, 96 k-points, bands at 4 k-points): 28 s on 4 vCPUs (Intel Xeon).", "Our DFT code, r²SCAN DFPT Γ-point phonons, permittivity and Born charges with their ground state (10 atoms, 96 k-points, further k-points of its own for the field's response): 44 s on 16 vCPUs (AMD EPYC).", "pydefect, finite-size charge corrections, 23 runs: 2 to 4 s each on 4 vCPUs (AMD EPYC), summing to 56 s.", "Our DFT code, HSE06 single point of the perfect supercell for the step to the valence-band top (50 atoms, 1 k-point): 27 s on 16 vCPUs (Intel Xeon).", "Our DFT code, HSE06 single point with band edges for the step to the valence-band top (10 atoms, 84 k-points): 24 s on 16 vCPUs (Intel Xeon).", "Its runs, timed or not, include those on the perfect crystal, and the semilocal search for the defect's structures."]}}